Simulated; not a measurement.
{"formula": "TiNbNi6", "space_group": "P-6m2", "property": "relaxed structure and formation energy", "method": {"name": "r²SCAN", "program": "dft", "known_error": "On alloys and other crystals with few anions or none in our tests, it missed measured formation enthalpies by 0.05 eV per atom and volumes by 1.5% on average. Its competing phases and elements may have used any of our builds. Put on one zero, their energies agreed within 0.13 meV per atom in nine of ten, but about one magnetic run in fifty ended in another state."}, "notes": ["A learned potential took the relaxation's first steps, and DFT finished it. No distortion of lower symmetry was looked for, except any that an order of spins or orbitals brings, so the crystal may be unstable against one.", "The hull is built from a list of measured and predicted phases of these elements, in the same method. Most of those were relaxed by a learned potential and then loosely by DFT, which in a few left the potential's cell as it was.", "In our tests the cohesive energies of 22 transition metals missed by 0.4 eV per atom on average, and a compound carries its elements' errors in proportion.", "The states at the Fermi level are averaged over about 0.1 eV.", "A label such as Ni1 counts that element's sites, in the structure's order.", "The formation energy is relative to ω-Ti (lower in r²SCAN than its usual form), bcc Nb and ferromagnetic fcc Ni.", "Our list of phases has no other structure of this formula, so none was compared."], "structure": {"cell": {"a": 5.079, "c": 4.201}, "sites": [["Ti", "1a", 0, 0, 0], ["Nb", "1d", "1/3", "2/3", 0.5], ["Ni", "3j", 0.5055, 0.4945, 0], ["Ni", "3k", 0.8295, 0.1705, 0.5]], "relaxed_in": "r²SCAN", "before_relaxation": {"source": "a guess, made by putting other elements into a known structure and scaling its cell", "space_group": "P-6m2", "cell": {"a": 5.098, "c": 4.212}, "sites": [["Ti", "1a", 0, 0, 0], ["Nb", "1d", "1/3", "2/3", 0.5], ["Ni", "3j", 0.5053, 0.4947, 0], ["Ni", "3k", 0.8297, 0.1703, 0.5]]}}, "values": {"formation_energy_eV_per_atom": -0.358, "energy_above_hull_meV_per_atom": 16, "cohesive_energy_eV_per_atom": 5.24, "band_gap_eV": 0.0, "states_at_fermi_level_per_eV_per_atom": 0.52, "unenhanced_sommerfeld_coefficient_mJ_per_K2_per_mol_of_atoms": 1.24, "density_g_per_cm3": 8.72, "volume_Å3_per_atom": 11.73, "magnetic_order": "none", "dimensions_of_bonding": 3, "is_polar": false, "nearest_neighbours_Å": {"Ni–Ni": 2.46, "Nb–Ni": 2.54, "Ti–Ni": 2.54}, "neighbours": {"Ti": "12 Ni (6 at 2.54 and 6 at 2.58 Å) [anticuboctahedron]", "Nb": "12 Ni (6 at 2.54 and 6 at 2.59 Å) [anticuboctahedron]", "Ni1": "8 Ni (2 at 2.46, 4 at 2.54 and 2 at 2.62 Å), 2 Ti at 2.54 Å and 2 Nb at 2.59 Å [anticuboctahedron]", "Ni2": "8 Ni (2 at 2.48, 4 at 2.54 and 2 at 2.60 Å), 2 Nb at 2.54 Å and 2 Ti at 2.58 Å [anticuboctahedron]"}, "shortest_distances_of_other_pairs_Å": {"Ti–Nb": 3.61}, "lowest_mixture_of_other_formulas": [{"formula": "NbNi3", "space_group": "Pmmn", "share_of_atoms": 0.5, "formation_energy_eV_per_atom": -0.281, "structure_is_from": "the Materials Project"}, {"formula": "TiNi3", "space_group": "P6_3/mmc", "share_of_atoms": 0.5, "formation_energy_eV_per_atom": -0.465, "structure_is_from": "the Materials Project"}], "energy_above_that_mixture_meV_per_atom": 16}, "notes_on_the_results": {"notes": ["No lower state came from starting with parallel spins."]}, "run_times": {"relaxation_and_ground_state": ["The learned potential PET-OMat, first guess at the structure, which DFT may not use (8 atoms): 13 s on 4 vCPUs (AMD EPYC).", "r²SCAN single point, 5 runs (8 atoms): from 8 s (441 k-points, light settings) to 20 s (1,200 k-points) on 4 vCPUs (AMD EPYC), summing to 77 s.", "r²SCAN relaxation (8 atoms, 576 k-points, 8 steps): 28 s on 4 vCPUs (AMD EPYC).", "r²SCAN single point with band energies (8 atoms, 640 k-points, bands at 209 k-points): 34 s on 4 vCPUs (AMD EPYC).", "Together these used 10 vCPU-minutes."]}}